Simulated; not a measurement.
{"material": "amorphous Si₅₀B₃₉Ge₁₁ oxide", "family": "silicate glasses and oxynitrides", "design": {"base": "Si", "second": "Ge", "second_percent": 11, "third": "B", "third_percent": 39, "fourth": null, "fourth_percent": 0, "nitrogen": 0}, "nominal_atomic_percent": {"B": 13.9, "Ge": 3.92, "O": 64.35, "Si": 17.83}, "method": "One cell of this glass, which learned potentials quenched from the melt and DFT then relaxed. One cell's values scatter about the glass's. Springs kept the hot anions from pairing. So fast a quench leaves more disorder than a real glass has, and the composition may really crystallise or unmix. VASP then calculated the cells in r²SCAN+rVV10 at one k-point, without spin. A learned potential proposes how the ions follow a strain or a field, and directions in which it slides are pinned. That can leave one cell's modulus a fifth too high. The moduli are Voigt's averages, an upper bound. Neighbours are counted within 1.32 times the cation's usual distance to its three nearest anions, and their means are over the cations. The mean bond length averages each kind of bond's median. The formation energy is from the elements' crystals and molecules, with no correction. The electrons' responses are plain r²SCAN's. The spectrum is of independent electrons on a finer mesh, with the empty bands raised by HSE06's shift. Tauc's line is fitted where α is 30,000 to 200,000 per cm, and no gap is given where it ends well below the cells' lowest transitions. The index is at 633 nm, from ε∞ in a finite field, with that spectrum's dispersion.", "check_against_measurements": {"summary": "Against measurements on dense films and bulk glasses of oxides and oxynitrides, this method's mean error, and its root-mean-square error in a change, were: density 1% low and 5% (45 cases); Young's modulus 18% low and 21% (29 cases); index 1% high and 3% (34 cases); dielectric constant κ 3% low and 37% (76 cases); Tauc gap 13% low and 23% (31 cases, and 1 with no value). Over amorphous materials of all sorts, they were 1% high and 2% for 50 bond lengths, and 1% high and 13% for 53 coordination numbers. No formation energy or thermal conductivity was compared.", "properties": {"density": {"bar": "met", "least_change_taken_as_resolved": "12%"}, "Young's modulus": {"bar": "missed, with an error in a change of 21% (23% among films), against a bar of 11% and 64% for predicting no change", "least_change_taken_as_resolved": "26%"}, "refractive index": {"bar": "missed, with an error in a change of 4.1% among films, against a bar of 3.5% and 19% for predicting no change", "least_change_taken_as_resolved": "7%"}, "dielectric constant κ": {"bar": "missed, with an error in a change of 37% (45% among films), against a bar of 15% and 90% for predicting no change", "least_change_taken_as_resolved": "57%"}, "Tauc gap": {"bar": "missed, with an error in a change of 23%, against a bar of 9% and 39% for predicting no change", "least_change_taken_as_resolved": "26%"}, "mean bond length": {"bar": "missed, with an error in a change of 2.7% among films, against a bar of 2% and 22% for predicting no change", "least_change_taken_as_resolved": "4%"}, "mean coordination number": {"bar": "missed, with an error in a change of 13% (15% among films), against a bar of 10% and 69% for predicting no change", "least_change_taken_as_resolved": "17%"}}}, "atoms_in_the_cell": {"B": 14, "Ge": 4, "O": 65, "Si": 18}, "density_g_per_cm3": 2.206, "youngs_modulus_gpa": 44.613, "mean_coordination": 3.611, "mean_bond_length_angstrom": 1.554, "formation_energy_ev_per_atom": -2.649, "bulk_modulus_gpa": 31.411, "shear_modulus_gpa": 17.658, "failures": [], "structure_from_the_learned_potential": {"cubic_cell_side_angstrom": 11.412, "positions_angstrom": {"B": [[6.326, 9.134, 4.035], [0.056, 9.339, 0.165], [2.089, 9.97, 3.042], [8.538, 3.321, 1.41], [1.152, 2.631, 9.52], [3.529, 2.905, 10.321], [6.435, 7.271, 2.345], [8.932, 0.799, 1.623], [3.904, 8.702, 3.97], [7.091, 8.719, 6.15], [4.696, 2.191, 6.927], [1.469, 2.319, 4.51], [6.968, 4.754, 2.941], [11.206, 4.229, 4.775]], "Ge": [[5.344, 8.624, 0.083], [3.405, 5.912, 3.204], [5.879, 8.606, 8.568], [9.899, 2.908, 10.245]], "O": [[4.404, 9.566, 8.563], [6.511, 8.664, 10.192], [7.032, 7.358, 5.952], [7.842, 4.34, 1.991], [3.868, 4.497, 4.073], [10.601, 6.47, 10.76], [7.513, 5.12, 7.399], [5.379, 5.301, 5.992], [5.921, 7.335, 1.087], [6.801, 8.418, 2.993], [4.861, 2.718, 5.679], [9.723, 1.183, 10.291], [0.959, 6.51, 6.434], [2.78, 9.981, 1.861], [8.196, 0.144, 0.664], [8.302, 5.817, 9.75], [4.994, 9.501, 4.144], [0.773, 1.431, 1.646], [0.184, 3.249, 10.255], [5.617, 6.925, 8.093], [3.799, 5.673, 1.522], [4.155, 7.366, 3.793], [6.592, 6.072, 2.975], [1.541, 5.693, 0.188], [0.091, 7.826, 4.183], [2.331, 2.301, 10.119], [10.936, 4.292, 6.123], [9.961, 0.156, 2.269], [0.974, 2.316, 8.209], [3.806, 8.201, 10.699], [1.418, 1.736, 5.724], [0.894, 10.631, 3.183], [5.776, 2.079, 7.757], [10.083, 7.065, 6.241], [7.053, 1.215, 9.916], [10.718, 5.251, 3.998], [3.474, 1.778, 7.38], [6.542, 3.819, 9.546], [5.089, 10.24, 0.774], [2.635, 9.229, 4.053], [1.666, 11.283, 7.542], [1.699, 5.972, 3.297], [3.403, 1.014, 1.275], [1.853, 9.058, 8.891], [3.022, 10.683, 10.656], [0.901, 8.275, 0.281], [4.64, 2.145, 10.164], [7.16, 9.526, 5.051], [11.044, 6.656, 1.841], [8.623, 2.082, 1.987], [9.018, 3.435, 8.831], [2.365, 3.485, 1.454], [8.465, 10.454, 9.595], [6.962, 9.292, 7.386], [0.541, 9.164, 6.488], [10.908, 10.196, 8.639], [6.456, 3.919, 3.906], [10.569, 5.646, 8.378], [0.544, 3.273, 4.162], [0.407, 10.562, 0.61], [3.6, 4.222, 10.71], [2.396, 1.903, 3.592], [9.413, 8.024, 8.893], [10.238, 9.202, 11.016], [9.179, 3.645, 0.243]], "Si": [[0.896, 9.918, 7.881], [2.265, 1.976, 1.971], [9.744, 9.483, 9.505], [9.716, 6.533, 9.445], [1.906, 1.425, 7.208], [3.569, 10.883, 0.772], [0.122, 11.398, 1.954], [0.347, 6.743, 0.397], [6.398, 6.179, 6.869], [5.192, 4.105, 4.921], [7.824, 4.54, 8.882], [3.231, 9.375, 9.692], [2.806, 4.785, 0.595], [0.172, 6.441, 3.326], [0.096, 7.788, 5.801], [10.934, 5.764, 6.827], [6.012, 2.297, 9.348], [8.313, 0.387, 10.471]]}}, "structure_relaxed_by_dft": {"cubic_cell_side_angstrom": 11.438, "positions_angstrom": {"B": [[6.351, 9.142, 4.051], [0.067, 9.375, 0.146], [2.093, 9.989, 3.032], [8.569, 3.328, 1.413], [1.155, 2.618, 9.544], [3.538, 2.908, 10.354], [6.441, 7.29, 2.349], [8.941, 0.777, 1.6], [3.913, 8.719, 3.967], [7.111, 8.739, 6.177], [4.698, 2.202, 6.956], [1.465, 2.322, 4.522], [6.98, 4.761, 2.949], [11.216, 4.239, 4.782]], "Ge": [[5.352, 8.666, 0.088], [3.408, 5.919, 3.207], [5.903, 8.623, 8.601], [9.923, 2.915, 10.283]], "O": [[4.416, 9.571, 8.586], [6.534, 8.707, 10.228], [7.048, 7.373, 5.986], [7.879, 4.335, 2.022], [3.867, 4.522, 4.11], [10.642, 6.494, 10.777], [7.537, 5.14, 7.44], [5.404, 5.31, 6.021], [5.898, 7.375, 1.099], [6.83, 8.423, 3.011], [4.865, 2.739, 5.711], [9.732, 1.19, 10.334], [0.962, 6.504, 6.447], [2.794, 9.997, 1.852], [8.206, 0.103, 0.647], [8.33, 5.825, 9.794], [5.013, 9.501, 4.155], [0.761, 1.441, 1.645], [0.189, 3.231, 10.291], [5.637, 6.938, 8.131], [3.81, 5.666, 1.529], [4.154, 7.381, 3.774], [6.586, 6.072, 2.947], [1.551, 5.72, 0.193], [0.119, 7.834, 4.195], [2.345, 2.3, 10.134], [10.929, 4.315, 6.131], [9.981, 0.146, 2.243], [0.978, 2.306, 8.23], [3.812, 8.227, 10.732], [1.436, 1.738, 5.736], [0.893, 10.65, 3.161], [5.774, 2.104, 7.796], [10.115, 7.094, 6.254], [7.066, 1.216, 9.941], [10.743, 5.265, 3.994], [3.477, 1.779, 7.406], [6.572, 3.822, 9.585], [5.1, 10.29, 0.765], [2.643, 9.255, 4.048], [1.67, 11.303, 7.554], [1.698, 5.961, 3.294], [3.386, 1.02, 1.269], [1.859, 9.082, 8.916], [3.027, 10.71, 10.672], [0.91, 8.304, 0.265], [4.663, 2.159, 10.22], [7.177, 9.542, 5.074], [11.081, 6.696, 1.84], [8.631, 2.067, 1.934], [9.049, 3.449, 8.866], [2.358, 3.495, 1.445], [8.489, 10.486, 9.591], [6.984, 9.314, 7.418], [0.569, 9.163, 6.512], [10.934, 10.204, 8.64], [6.452, 3.936, 3.92], [10.584, 5.671, 8.396], [0.533, 3.277, 4.183], [0.418, 10.6, 0.592], [3.593, 4.233, 10.73], [2.387, 1.917, 3.59], [9.423, 8.039, 8.921], [10.273, 9.243, 11.019], [9.224, 3.676, 0.253]], "Si": [[0.906, 9.937, 7.897], [2.254, 1.987, 1.967], [9.763, 9.506, 9.511], [9.737, 6.55, 9.476], [1.914, 1.422, 7.223], [3.571, 10.916, 0.766], [0.117, 11.427, 1.94], [0.358, 6.772, 0.394], [6.416, 6.191, 6.902], [5.196, 4.119, 4.946], [7.849, 4.551, 8.92], [3.239, 9.396, 9.716], [2.81, 4.796, 0.593], [0.175, 6.453, 3.326], [0.116, 7.797, 5.813], [10.949, 5.779, 6.845], [6.025, 2.305, 9.385], [8.324, 0.378, 10.486]]}}, "run_times": ["melt and quench on the learned potential PET-MAD-S 1.6, 6 runs (101 atoms): 9,110 to 13,277 s each on 4 vCPUs (AMD EPYC).", "r²SCAN+rVV10 relaxation in VASP, 6 runs (101 atoms): 341 to 1,080 s each on 16 vCPUs (AMD EPYC, Intel Xeon).", "r²SCAN response to a field in VASP, 4 runs (101 atoms): 912 to 1,961 s each on 16 vCPUs (AMD EPYC, Intel Xeon).", "r²SCAN+rVV10 force constants in VASP, 4 runs (101 atoms): 913 to 1,557 s each on 16 vCPUs (AMD EPYC, Intel Xeon).", "r²SCAN+rVV10 elastic constants in VASP, 6 runs (101 atoms): 1,503 to 2,394 s each on 16 vCPUs (AMD EPYC, Intel Xeon).", "HSE06 levels in VASP, 4 runs (101 atoms): 127 to 172 s each on 16 vCPUs (AMD EPYC, Intel Xeon).", "r²SCAN optical spectrum in VASP, 4 runs (101 atoms): 406 to 581 s each on 16 vCPUs (AMD EPYC, Intel Xeon).", "r²SCAN response to a field in VASP (again, by damped steps, as the Born charges had missed their sum rule), 3 runs (101 atoms): 1,165 to 1,335 s each on 16 vCPUs (Intel Xeon)."]}